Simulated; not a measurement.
{"formula": "LaTaB4", "space_group": "P6/mmm", "property": "plasma frequency and Fermi velocity", "method": {"name": "r²SCAN", "program": "The DFT code and BoltzTraP2 26.3.1", "known_error": "In our tests on 28 metals, its plasma frequencies missed the measured ones by 13% in the median and were mostly too high, most of all in the magnets Fe and FeSn, at 1.7 and 2.6 times the measured."}, "notes": ["BoltzTraP2 interpolated the bands from 1449 irreducible k-points. The sums over the Fermi surface are at 300 K, without spin–orbit coupling. The plasma frequency is Drude's, unscreened. All electrons are taken to have one mean free path λ, which isn't calculated. Correlations that make electrons heavier are left out."], "structure": {"cell": {"a": 3.14, "c": 7.826}, "sites": [["La", "1a", 0, 0, 0], ["Ta", "1b", 0, 0, 0.5], ["B", "4h", "1/3", "2/3", 0.2898]], "relaxed_in": "r²SCAN", "starting_structure": "a calculated one from the Open Quantum Materials Database"}, "values": {"plasma_frequency_eV": 4.41, "rms_fermi_velocity_1e5_m_per_s": 7.68, "resistivity_times_mean_free_path_1e-16_ohm_m2": 20.6, "lowest_plasma_frequency_eV": 3.41, "highest_plasma_frequency_eV": 4.83, "resistivity_times_mean_free_path_along_best_axis_1e-16_ohm_m2": 17.7, "resistivity_times_mean_free_path_along_worst_axis_1e-16_ohm_m2": 30.4}, "ground_state": {"method": "r²SCAN", "program": "dft", "energy_above_hull_meV_per_atom": 52, "magnetic_order": "none"}, "notes_on_the_results": {"notes": ["The plasma frequency is 4.83 eV in the ab plane and 3.41 along c, with a root mean square of 4.41. On their own k-mesh, these sums have 0.14 states per eV and atom at the Fermi level.", "The resistivity times λ is 17.7 × 10⁻¹⁶ Ω m² in the ab plane and 30.4 along c, with a harmonic mean of 20.6."]}, "run_times": {"this_property": ["r²SCAN single point with band energies, 5 runs (6 atoms, 735 k-points): from 7 s (bands at 108 k-points) to 16 s (bands at 320 k-points) on 4 vCPUs, summing to 68 s.", "r²SCAN single point with band energies, 2 runs (6 atoms, 735 k-points): 6 s (bands at 595 k-points) and 9 s (bands at 1,449 k-points) on 16 vCPUs (AMD EPYC).", "BoltzTraP2, band interpolation and Boltzmann transport, 4 runs (6 atoms, 4 bands): from 8 s (240 irreducible k-points) to 27 s (1,449 irreducible k-points) on 4 vCPUs (AMD EPYC), summing to 54 s.", "Together these used 12 vCPU-minutes."]}}